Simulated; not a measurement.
{"step": "Sc(acac)3* → Sc(CH3C(O)CHC(CH2)O)(acac)2* + H*", "covered_by": "C2H5*, 7 in the cell, or 3.4 a nm²", "abbreviations": {"acac": "acetylacetonate, C5H7O2"}, "face": "Al₃Sc(111)", "about": "Part of a network of reactions for the thermal atomic layer deposition of Al3Sc on itself. The slab was cut from the crystal at rev-vdW-DF2's lattice (a = 4.094 Å), and is 7.3 Å thick, with its lowest 50% of atoms held and Al and Sc outermost. In rev-vdW-DF2 it had the lowest surface energy of 9 endings of 5 low-index faces that aren't polar, each in its smallest cell, at chemical potentials midway between those of the film's equilibria with its two neighbouring solids. In rev-vdW-DF2's tests of this slab with Cl, CO and an adatom, a finer k-mesh than the energies' moved an energy of adsorption by up to 0.03 eV (2.3%), a wider cell (where the site was the same) by 0.04 eV (2.8%), and more held layers by 0.11 eV (7.6%), where the percentages are of those energies' mean size.", "method": "Plane-wave PAW DFT in our DFT code. rev-vdW-DF2 made the structures and vibrations, from starts that learned potentials proposed, and r²SCAN+rVV10, optB88-vdW and RPBE are single points on those structures. optB88-vdW is close kin to rev-vdW-DF2, so their agreement shows little. RPBE has no dispersion, so it binds large fragments too weakly, to the slab and to each other. A star marks what is adsorbed. Energies are electronic, with no zero-point energy unless they say so. PET-MAD ran with D3 dispersion. The slab is Al84Sc28, with its lowest 56 atoms held, in a cell of 2.03 nm² by 27.5 Å, with a dipole correction. Its k-mesh is 2×2 shifted for structures and 2×2 shifted for energies, which are extrapolated from a Gaussian smearing of 0.2 eV. Each energy had a search for lower electronic states. rev-vdW-DF2's also tested for a magnet, and the other methods have spin only where it found one. In a bond or a structure the slab's atoms are marked (s) and the layer's (l), and z is from the slab's highest atom under the layer alone. Atoms count as bonded within 1.22 times the sum of their covalent radii plus 0.1 Å, and hollows of different stacking aren't told apart. Wavenumbers are with the slab held still, so by the reduced mass the stretch of a bond to one of its atoms is too low, by up to about half where that atom is much the lighter. The layer is held still too, so the stretch of a heavy atom's bond to one of its light atoms can be several times too low. The layer's copies are spectators, and whatever the equation names is added to them. Every structure has that same count, which stay whole on the slab but are arranged anew, and its energy is taken against the layer alone, as its own search arranged it, which needn't be the lowest way. What is added can squeeze the spectators into the rest of a small cell, which can cost more than on a wide face at this coverage. Only a metal atom that is added, bare or in a complex, may bond to spectators, and not if one of its ligands is their like. Any other bond to one counts as another species, and so as another step. Whether such a layer would form, or last at a process's temperature, isn't tested here. Each reactant and product is at its lowest found, in a cell of its own with the whole layer. But Sc(acac)3* was sought by landing the free molecule, so a lower form may lie behind a barrier. A path may pass through such a form, and the values still count from the given one.", "the_layer_alone_in_rev-vdW-DF2": {"copies_by_their_bonds": {"C to 1 Al and 1 Sc; H to 1 Sc": 4, "C to 1 Al and 1 Sc; C to 1 Sc": 3}}, "search": "The learned potential PET-MAD began 18 scans and 40 guesses with the bonds half made, tried tops in 64 further arrangements of the spectators, and refined the lowest. DFT tried 3 of its lowest paths, and a lower one may exist. Moves between sites, of the spectators too, are taken to be faster than the step.", "known_errors": ["Against 15 barriers of small molecules on Ru, Rh, Ir and NiAl, derived from measurements (three are those of functionals that match molecular beams, one of them RPBE), the mean absolute error was 0.41 eV (46% of the mean size) in rev-vdW-DF2, 0.50 (55%) in r²SCAN+rVV10, 0.35 (39%) in optB88-vdW and 0.16 (18%) in RPBE. On average rev-vdW-DF2 put the 7 from the gas 0.56 eV (77%) too low, the 5 splittings on the surface 0.29 eV (31%) too low and the 3 recombinations 0.28 eV (22%) too high. In rev-vdW-DF2, 29 differences between them of over 0.2 eV (0.87 on average) were 58% off, and 86% had the right sign. So rev-vdW-DF2 missed our pass mark (0.2 eV and 25%, with differences under 50% off and 85% right in sign). RPBE met it. Trends between faces are barely tested. No measured case had a halogen, a precursor or a large ligand, or was on Mo or a silicide.", "In all 26 whole reactions that were checked against tabulated enthalpies (of metal halides, carbonyls and RuO₄), all four methods put the way from the gaseous precursor to the film too far uphill, by a mean 1.6 to 1.9 eV a molecule (47% to 57% of the mean size). Their spread doesn't show this error, and how it's shared among the steps is unknown.", "That check is of clean faces. Among spectators only two values were checked, water's binding among O on Ru and CO's barrier to burning among O on Rh (with 0.44 of a layer, against the measured 0.5), and the mean absolute error was 0.18 eV (20% of the mean size) in rev-vdW-DF2, 0.33 (37%) in r²SCAN+rVV10, 0.18 (21%) in optB88-vdW and 0.27 (30%) in RPBE. These are too few for a pass.", "A lower arrangement may exist. A fragment that is no step's reactant has seldom had such a start.", "Of 161 random states and tops on covered faces, a search twice as long from another seed found one lower by over 0.1 eV for 29 (18%), by 1.12 eV at most, and only a higher one for 25. It found one for 1 of the 2 that had none.", "In 14 random cases with no spin in the narrower cells, VASP's r²SCAN+rVV10 gave the saddles' heights over their two ends within 0.008 eV of this program's on average (1.0% of their mean size), and 0.04 eV at worst."], "outcome": "The top is a saddle that was converged on DFT's forces, with a negative curvature along its mode. DFT relaxations from its two sides gave the structures before and after it. Those could stop at 0.05 eV/Å, so either may be a shelf and no true minimum.", "top_above_the_reactants_eV": {"covered": {"rev-vdW-DF2": 1.08, "r²SCAN+rVV10": 1.12, "optB88-vdW": 1.09, "RPBE": 0.69, "range": "0.43 eV, 43% of their mean size (0.04 eV without RPBE)"}, "clean": {"rev-vdW-DF2": 0.7, "r²SCAN+rVV10": 0.69, "optB88-vdW": 0.7, "RPBE": 1.12}}, "top_above_the_free_molecule_eV": {"covered": {"rev-vdW-DF2": -0.35, "r²SCAN+rVV10": -0.35, "optB88-vdW": -0.81, "RPBE": 4.18, "range": "4.99 eV, 351% of their mean size (0.46 eV without RPBE)", "signs": "differ, but only by RPBE's"}, "clean": {"rev-vdW-DF2": -2.22, "r²SCAN+rVV10": -2.42, "optB88-vdW": -2.44, "RPBE": 1.84}}, "rise_of_the_top_from_the_clean_face_eV": {"rev-vdW-DF2": 1.86, "r²SCAN+rVV10": 2.06, "optB88-vdW": 1.63, "RPBE": 2.34, "range": "0.71 eV, 36% of their mean size (0.43 eV without RPBE)", "signs": "agree"}, "rates": {"about": "By transition-state theory, at kT/h over the highest in free energy of the top and the two sides, with no tunnelling, diffusion or count of equivalent paths. Where two fragments meet, a constant is per site, and is to be multiplied by both coverages. The adsorbate's atoms vibrate harmonically on a rigid slab, with imaginary modes and those under 50 cm⁻¹ raised to that, which understates the entropy of what is loosely bound. They leave out the layer's own vibrations and the entropy of its arrangements. The products apart have no energy here, so no rise to them is counted.", "°C": [200, 300, 400], "forward": {"rev-vdW-DF2_zero_point_change_to_the_top_eV": -0.18, "rev-vdW-DF2_prefactor_over_the_top_at_300_°C_per_s": "4.3e+13", "log10_rate_constant_per_s": {"rev-vdW-DF2": [3.9, 5.7, 6.9], "r²SCAN+rVV10": [3.5, 5.3, 6.6], "optB88-vdW": [3.9, 5.6, 6.9], "RPBE": [8.1, 9.1, 9.9], "range": [4.6, 3.8, 3.3], "range_without_RPBE": [0.4, 0.4, 0.3]}}, "from_the_gas": {"about": "Of an ideal gas that is trapped at every collision, and then either leaves or takes this step, on 15 sites a nm². It assumes a free way to where the path begins, which may be a ready hole in the layer, so the real chance may be orders of magnitude lower.", "collisions_per_site_and_s_at_10_Pa": [4400.0, 4000.0, 3700.0], "log10_chance_per_collision_if_the_way_in_is_free": {"rev-vdW-DF2": [-4.0, -4.9, -5.6], "r²SCAN+rVV10": [-4.0, -4.9, -5.6], "optB88-vdW": [-0.1, -1.0, -2.1], "RPBE": [-52.3, -44.8, -39.5], "range": [52.2, 43.8, 37.4], "range_without_RPBE": [3.9, 3.9, 3.5]}}}, "in_rev-vdW-DF2": {"apart": {"Sc(acac)3*": "Sc to 3 Al; C to 1 Sc (×3); O to 1 Al (×2); C to 1 Al; O to 1 Al and 1 Sc; O to 1 Sc"}, "along_the_path": {"before": {"eV_against_the_top_on_the_structures_mesh": -1.06, "parting_C25–H26_Å": 1.1, "bonded": "Sc to 2 Al; C to 1 Sc; C to 1 Al and 1 Sc; O to 1 Al; C to 1 Al; O to 1 Al and 1 Sc; O to 1 Sc"}, "top": {"eV_against_the_top_on_the_structures_mesh": 0.0, "parting_C25–H26_Å": 1.53, "bonded": "Sc to 2 Al; C to 1 Sc; H to 1 Al; O to 1 Al; C to 1 Al; O to 1 Al and 1 Sc; O to 1 Sc"}, "after": {"eV_against_the_top_on_the_structures_mesh": -0.72, "parting_C25–H26_Å": 2.71, "bonded": "Sc to 2 Al; C to 1 Sc; H to 2 Al and 1 Sc; O to 1 Al; C to 1 Al; O to 1 Al and 1 Sc; O to 1 Sc"}}, "at_the_top": {"bonds_to_the_slab_Å": {"Sc1–Al(s)": [3.23, 3.39], "C22–Sc(s)": [2.68], "H26–Al(s)": [1.93], "O29–Al(s)": [1.91], "C34–Al(s)": [2.16], "O35–Al(s)": [1.93], "O35–Sc(s)": [2.31], "O43–Sc(s)": [2.22]}, "own_bonds_Å": {"C2–C6": 1.5, "Sc1–O7": 2.1, "C6–O7": 1.28, "C6–C8": 1.41, "C8–C10": 1.41, "C10–C11": 1.51, "Sc1–O15": 2.09, "C10–O15": 1.28, "C16–C20": 1.5, "Sc1–O21": 2.01, "C20–O21": 1.31, "C20–C22": 1.4, "C22–C24": 1.44, "C24–C25": 1.41, "Sc1–O29": 2.17, "C24–O29": 1.38, "C30–C34": 1.53, "Sc1–O35": 2.31, "C34–O35": 1.49, "C34–C36": 1.47, "Sc1–C38": 2.74, "C36–C38": 1.36, "C38–C39": 1.5, "Sc1–O43": 2.16, "C38–O43": 1.38}, "bader_charge_e": -2.96, "bader_charges_e": {"Sc1": 2.04, "C2": 0.01, "C6": 0.78, "O7": -1.17, "C8": -0.07, "C10": 0.78, "C11": 0.01, "O15": -1.18, "C16": 0.03, "C20": 0.67, "O21": -1.2, "C22": -0.18, "C24": 0.43, "C25": -0.08, "O29": -1.34, "C30": -0.01, "C34": -0.14, "O35": -1.32, "C36": -0.07, "C38": 0.42, "C39": 0.03, "O43": -1.24}, "work_function_eV": {"the_layer_alone": 3.45, "with_it": 3.02}, "wavenumbers_cm-1": "1215i 23 33 51 67 80 86 87 95 101 113 113 115 124 136 151 158 159 182 189 195 199 214 231 239 246 254 259 266 273 276 303 310 326 350 362 390 394 404 407 417 427 437 467 488 490 519 526 545 558 577 642 646 651 670 718 738 768 826 844 869 895 924 925 935 937 943 984 986 999 1001 1002 1007 1010 1011 1015 1016 1041 1146 1146 1161 1174 1199 1250 1265 1302 1309 1339 1340 1343 1344 1347 1368 1386 1400 1409 1412 1417 1418 1420 1425 1428 1429 1442 1445 1505 1515 1563 1577 2875 2914 2922 2948 2948 2950 2973 2977 2992 3001 3002 3013 3017 3038 3048 3048 3063 3074 3102 3115", "to_the_nearest_spectators_Å": ["H40–H(l) 2.10", "H18–H(l) 2.13", "H37–H(l) 2.19"], "structure_Å": "Sc1 0.00 0.00 2.73; C2 2.71 -0.05 6.22; H3 3.30 0.86 6.00; H4 2.61 -0.17 7.30; H5 3.28 -0.90 5.81; C6 1.39 0.03 5.51; O7 1.45 0.21 4.24; C8 0.19 -0.07 6.23; H9 0.24 -0.23 7.31; C10 -1.08 0.07 5.64; C11 -2.32 0.01 6.48; H12 -2.90 0.94 6.35; H13 -2.11 -0.14 7.54; H14 -2.96 -0.81 6.11; O15 -1.25 0.27 4.39; C16 -0.55 -4.29 3.33; H17 -0.68 -4.14 4.42; H18 0.00 -5.22 3.15; H19 -1.55 -4.37 2.89; C20 0.17 -3.09 2.78; O21 -0.46 -1.95 2.92; C22 1.49 -3.19 2.34; H23 2.00 -4.14 2.52; C24 2.32 -2.04 2.11; C25 3.70 -1.97 2.36; H26 4.50 -1.81 1.05; H27 4.18 -2.85 2.79; H28 4.08 -1.01 2.71; O29 1.71 -0.86 1.71; C30 -3.49 1.68 2.67; H31 -3.89 2.64 3.04; H32 -4.33 1.20 2.14; H33 -3.20 1.06 3.53; C34 -2.30 1.96 1.75; O35 -1.69 0.67 1.31; C36 -1.30 2.78 2.44; H37 -1.72 3.55 3.09; C38 0.07 2.72 2.45; C39 0.88 3.61 3.35; H40 1.59 4.22 2.76; H41 0.24 4.30 3.92; H42 1.47 3.00 4.05; O43 0.78 1.77 1.77; Al(s) 1.49 -0.89 -0.18; Al(s) -0.66 0.86 -0.31; Sc(s) 1.05 -3.78 -0.24; Al(s) 3.80 -2.95 -0.33; Al(s) -2.93 2.92 -0.08; Sc(s) -3.34 -0.09 -0.13; Sc(s) 2.01 1.98 -0.06; H(l) 1.33 6.26 2.36; H(l) -1.17 -6.93 2.66; H(l) -3.24 4.93 2.32"}}, "notes": ["In RPBE the reactant lies above the free molecule at this structure, so barriers and rates from that state mean little there."], "doubts": ["The barrier to getting through the layer from the gas has no estimate here, and may be what limits this step."], "run_times": ["a search for a fragment's layers with the learned potential PET-MAD (287 atoms): 15,660 s on 16 vCPUs (Intel Xeon).", "anneals by molecular dynamics, and relaxations with a learned potential, and not DFT (161 atoms): 42 s on one shared H100.", "relaxations with a learned potential, and not DFT (161 atoms): 2 s on one shared H100.", "rev-vdW-DF2 relaxation of a slab in our DFT code, 4 runs (161 atoms): 114 to 384 s each on 16 vCPUs (AMD EPYC, Intel Xeon).", "rev-vdW-DF2 single point on a slab in our DFT code, with a search for lower electronic states, 4 runs (161 to 204 atoms): 58 to 582 s each on 16 vCPUs (AMD EPYC, Intel Xeon).", "a search for a fragment's poses with the learned potential PET-MAD (155 atoms): 2,924 s on 16 vCPUs (AMD EPYC).", "a search for a step's saddles with the learned potential PET-MAD, 2 runs (155 to 204 atoms): 1,093 to 2,210 s each on 16 vCPUs (Intel Xeon).", "a search for a fragment's poses among spectators with the learned potential PET-MAD (204 atoms): 3,720 s on 16 vCPUs (AMD EPYC).", "rev-vdW-DF2 search for a saddle and its ends in our DFT code, with the learned potential PET-MAD choosing the steps (204 atoms): 2,123 s on 16 vCPUs (AMD EPYC).", "r²SCAN+rVV10 single point on a slab in our DFT code, with a search for lower electronic states, 2 runs (161 to 204 atoms): 163 to 395 s each on 16 vCPUs (AMD EPYC, Intel Xeon).", "optB88-vdW single point on a slab in our DFT code, with a search for lower electronic states, 2 runs (161 to 204 atoms): 52 to 80 s each on 16 vCPUs (AMD EPYC, Intel Xeon).", "RPBE single point on a slab in our DFT code, with a search for lower electronic states, 2 runs (161 to 204 atoms): 29 to 57 s each on 16 vCPUs (AMD EPYC, Intel Xeon).", "rev-vdW-DF2 force constants of an adsorbate by finite differences in our DFT code, 8 runs (204 atoms): 639 to 2,240 s each on 16 vCPUs (AMD EPYC, Intel Xeon)."]}